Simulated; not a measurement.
{"formula": "CuAlO2", "space_group": "R-3m", "property": "relaxed structure and ground state", "method": {"name": "PBEsol", "program": "dft", "in_general": "The crystal is relaxed with density functional theory in a plane-wave PAW code, using PBEsol, a GGA functional, with spin. DFT starts from a learned potential's guess (PET-MAD or PET-OMat) where that lies near the starting structure, and from the starting structure too where the guess goes far. A few collinear magnetic orders are tried wherever a moment survives, and the relaxation keeps the starting symmetry unless such an order lowers it. All this is at 0 K, for perfectly ordered crystals, without zero-point energy, spin–orbit coupling, a Hubbard U or long-range dispersion forces."}, "values": {"volume_Å3_per_atom": 9.91, "density_g_per_cm3": 5.13, "formation_energy_eV_per_atom": -2.111, "band_gap_eV": 1.94, "least_direct_gap_eV": 2.52, "magnetic_order": "none"}, "structure": {"cell": {"a": 2.85, "c": 16.903}, "sites": [["Cu", "3a", 0, 0, 0], ["Al", "3b", 0, 0, 0.5], ["O", "6c", 0, 0, 0.1095]], "relaxed_in": "PBEsol", "starting_structure": "a calculated one from the Materials Project", "before_relaxation": {"space_group": "R-3m", "cell": {"a": 2.842, "c": 16.943}, "sites": [["Cu", "3a", 0, 0, 0], ["Al", "3b", 0, 0, 0.5], ["O", "6c", 0, 0, 0.1099]]}}, "notes_on_the_results": {"notes": ["Relaxed CuAlO₂: space group R-3m, 4 atoms in the primitive cell, 9.91 Å³ per atom, 5.13 g/cm³", "Neighbours: Cu has 2 O at 1.85 Å (180° apart) and 6 Cu at 2.85 Å. Al has 6 O at 1.91 Å [AlO₆ octahedron, angles 83 to 97°]. O has 1 Cu at 1.85 Å and 3 Al at 1.91 Å. The shortest Al–Al distance is 2.85 Å and Cu–Al 3.26 Å.", "Formation energy: −2.111 eV per atom, from fcc Cu (space group Fm-3m), fcc Al (space group Fm-3m) and O₂ molecules.", "Magnetism: no moments survive from a start with parallel spins.", "Band gap (PBEsol): 1.94 eV, indirect, from a point near k = (0.16, 0.42, 1) to Γ. The least direct gap is 2.52 eV, at a point near k = (0.46, 0, 1.01). Here k is in the reciprocal axes of the conventional cell."]}, "run_times": {"this_calculation": ["PBEsol single point, 2 runs (4 atoms): 4 s (256 k-points, spin-polarised) and 5 s (1,323 k-points) on 4 vCPUs (Intel Xeon).", "PBEsol relaxation (4 atoms, 256 k-points, 5 steps): 5 s on 4 vCPUs (Intel Xeon).", "PBEsol single point with band energies, 2 runs (4 atoms, 256 k-points): 3 s (bands at 50 k-points) and 6 s (bands at 157 k-points) on 4 vCPUs.", "Together these used 92 vCPU-seconds."]}}